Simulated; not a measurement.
{"formula": "MgZn2F6", "space_group": "P4_2/mnm", "property": "spin–orbit splittings at the band edges", "method": {"name": "r²SCAN with spin–orbit coupling", "program": "dft", "known_error": "In our tests on 11 semiconductors with no atom heavier than tellurium, r²SCAN's split-off energies were typically 5% under the measured ones (in Carrier and Wei, arXiv:cond-mat/0403409), while its gaps are usually too narrow, and its spin splittings have had only one test against measurement (Sakano et al., arXiv:1205.3005)."}, "notes": ["The bands, and so the gap, were made self-consistent with spin–orbit coupling, with no atom moved.", "The crystal has an inversion, which with time reversal keeps every level twofold, so no band's spins are split.", "Coordinates of k are in the reciprocal axes of the conventional cell.", "The remaining notes are on the crystal's structure and ground state.", "The gap of a halide in r²SCAN is typically 25 to 35% too narrow, by our tests."], "structure": {"cell": {"a": 4.677, "c": 9.3}, "sites": [["Mg", "2a", 0, 0, 0], ["Zn", "4e", 0, 0, 0.3336], ["F", "4f", 0.2996, 0.2996, 0], ["F", "8j", 0.3046, 0.3046, 0.3365]], "relaxed_in": "r²SCAN", "starting_structure": "a calculated one from the Alexandria database"}, "values": {"r²SCAN_gap_without_the_coupling_eV": 5.18, "r²SCAN_gap_with_the_coupling_eV": 5.17, "valence_top_at": "near k = (0.25, 0.25, 0)", "conduction_bottom_at": "Γ", "valence_spin_splitting_meV": 0, "valence_spin_splitting_coefficient_α_eV_Å": 0, "conduction_spin_splitting_meV": 0, "conduction_spin_splitting_coefficient_α_eV_Å": 0}, "ground_state": {"method": "r²SCAN", "program": "dft", "energy_above_hull_meV_per_atom": 2, "magnetic_order": "none"}, "notes_on_the_results": {"notes": ["Without the coupling, neither edge is a threefold level that lies clear of the other bands, so no split-off energy is given."]}, "run_times": {"this_property": ["r²SCAN+SOC single point with band energies (18 atoms, 75 k-points, with a search for the band edges over many further k-points): 9 s on 16 vCPUs (AMD EPYC)."]}}